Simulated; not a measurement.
{"formula": "TiCoSi", "space_group": "Pnma", "property": "dilute substitutional solute", "of": {"solute": "P"}, "method": {"name": "r²SCAN supercell, relaxed in a fixed cell and corrected for its strain", "program": "dft", "known_error": "In pure non-magnetic metals, plain r²SCAN missed 22 measured heats of solution by 0.13 eV on average and up to 0.5, 32 changes of volume by 0.6 Å³ and up to 3.8, with transition metals' the worst, and 18 bindings with a vacancy by 0.07 eV and up to 0.2, and all three heats at saturation were 0.3 to 0.7 eV too high; no compound was checked; no magnet was checked in this functional."}, "notes": ["One atom of P took the place of one of Si or Co or Ti in a ferromagnetic supercell of 72 atoms that repeats every 9.9 Å, and the atoms were relaxed in the fixed cell. Each of three unlike sites was calculated.", "The remaining notes are on the crystal's structure and ground state.", "r²SCAN can give a metal moments that are too large, or that the real one lacks, and can choose the wrong order."], "caution": "The crystal's structure or ground state is in some doubt; see the notes after the results.", "structure": {"cell": {"a": 6.064, "b": 3.732, "c": 6.822}, "sites": [["Ti", "4c", 0.0109, 0.25, 0.1922], ["Co", "4c", 0.1498, 0.25, 0.5626], ["Si", "4c", 0.276, 0.25, 0.8856]], "relaxed_in": "r²SCAN", "starting_structure": "a calculated one from the Materials Project"}, "values": {"replaces": "Si", "heat_of_solution_from_its_element_eV": -2.44, "chemical_potential_of_the_replaced_atom_for_that_heat_from_its_element_eV": -1.37, "heat_of_solution_at_saturation_eV": 0.04, "change_of_volume_Å3_per_solute_atom": -2.6}, "ground_state": {"method": "r²SCAN", "program": "dft", "energy_above_hull_meV_per_atom": 0, "magnetic_order": "ferromagnetic"}, "notes_on_the_results": {"notes": ["Its heat of solution on Si is −2.44 eV, counted from black P (space group Cmce; measured enthalpies usually start from red P or else from white P, which lies higher), so dissolving it gives off heat. That is for the growth of the host that favours the solute most, with a chemical potential, counted from the element at 0 K, of −1.37 eV for Si, in equilibrium with solid Co₂TiSi from the Materials Project and solid Ti₅Si₃ from the Materials Project. The heat would be 0.24 eV on Co and 2.03 eV on Ti, in the growth that favours each. So those differences needn't be site preferences. The P prefers the site of Si to that of Co by 2.92 eV where the host is grown poorest in Si, the site of Si to that of Co by 1.89 eV where it is poorest in Co, and the site of Si to that of Co by 2.05 eV where it is poorest in Ti. At saturation the heat on Si is 0.04 eV, with chemical potentials, counted from the elements at 0 K, of −1.58 eV for P and −0.47 eV for Si, in equilibrium with solid TiCoP from the Materials Project. The higher the heat at saturation, the less dissolves.", "With the P on Si, relaxing moves the nearest atoms: 4 Co by 0.04 Å inwards on average; 5 Ti by 0.03 Å inwards on average. The P ends 0.02 Å off the site, and as nearest neighbours has 4 Co at 2.24 to 2.29 Å and 5 Ti at 2.57 to 2.60 Å. By the cell's stress and the host's bulk modulus, each atom of P would shrink the crystal by 2.6 Å³, or 20% of a mean atom's volume. The P has next to no moment. It changes the crystal's net moment by −0.29 μB.", "On Co the P would change the volume by +0.8 Å³, and has 4 Si at 2.32 to 2.64 Å and 6 Ti at 2.53 to 3.01 Å. On Ti it would change the volume by +0.6 Å³, ends 0.75 Å off the site, and has 4 Co at 2.25 to 2.50 Å, 2 Si at 2.43 Å and 1 Ti at 2.50 Å.", "No site between the atoms was calculated. Each cell was relaxed again after the P had been pushed 0.3 Å off its place, so that no symmetry could hold it. That gained no more than 0.02 eV. A lower form may still have been missed. Zero-point motion and the entropy of vibrations are left out.", "The remaining notes are on the crystal's structure and ground state.", "Learned potentials relaxed some other structures of this formula and put them higher, and DFT didn't calculate them, so one may still be lower."]}, "run_times": {"this_property": ["Choice of a supercell: 3 s on 16 vCPUs (AMD EPYC).", "r²SCAN single point (12 atoms, 960 k-points, spin-polarised): 2.3 min on 4 vCPUs (AMD EPYC).", "r²SCAN single point, 5 runs (spin-polarised): from 45 s (12 atoms, 960 k-points) to 17 min (72 atoms, 160 k-points) on 16 vCPUs (AMD EPYC), summing to 43 min.", "r²SCAN relaxation in a fixed cell, 9 runs (72 atoms, 18 k-points, spin-polarised): from 2.5 min (4 steps) to 6.0 min (7 steps) on 16 vCPUs (AMD EPYC), summing to 31 min.", "Together these used 20 vCPU-hours.", "Its runs, timed or not, include those on the perfect crystal, but not any shared ones behind its elements' energies and its competing phases."]}}